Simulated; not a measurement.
{"formula": "LaMgAgZn", "space_group": "F-43m", "property": "orbital make-up of the electronic states", "method": {"name": "r²SCAN, with Löwdin's projections of the states", "program": "our DFT code", "known_error": "In our tests on 61 crystals, our DFT code and VASP agreed within 0.05 eV on a centre and 1 point on a share nine times in ten, but another choice of orbitals often changes a share by 10 to 60% of itself, and typically moves a centre by 0.1 eV, or by 0.3 for an early metal's d and 0.7 for a metal's p."}, "notes": ["Our DFT code projects the states on free atoms' orbitals, made orthogonal by Löwdin's method, and our own script averages over energy, so counts and shares are approximate.", "A shell's centre is the mean energy of the middle 80% of its filled states, over all its element's atoms, and its marks are the means around their 10% and 90% points. Its count includes its share of the bonds, so a formally empty shell has one too.", "In our tests against measurement (in arXiv:1505.05245 and arXiv:2007.11150), r²SCAN put the d states of Zn and Cd 1.6 to 3.2 eV too high.", "Energies are from the Fermi level, and states are counted down to −12 eV, or −17 for La 5d and Zn 3d. A shell may have gaps between its marks, so its centre is a mean and needn't be a level. Weight in a distant band can pull a mark far out, and the centre too.", "Densities of states are of both spins, and are converged to about 5%, except beside narrow peaks and in dips. Those at the Fermi level are averaged over about 0.1 eV, so beside a steep edge they take in its tail.", "The d shell of La is wide enough to take in part of the neighbours' states, so its weight in the filled states and at the Fermi level can be too high.", "The f shell of La is empty in the free atom, so its count is mixed in from other states, and its weight in the filled states and at the Fermi level depends much on the projection."], "caution": "Some of these results are doubtful; see the notes after them.", "values": {"filled_shells": {"La 5d": {"electrons_per_atom": 3.2, "centre_eV": -1.63, "lower_mark_eV": -4.8, "upper_mark_eV": -0.2}, "La 4f": {"electrons_per_atom": 0.1, "centre_eV": -1.64, "lower_mark_eV": -5.2, "upper_mark_eV": -0.2}, "Ag 4d": {"electrons_per_atom": 9.8, "centre_eV": -4.93, "lower_mark_eV": -5.3, "upper_mark_eV": -4.5}, "Zn 3d": {"electrons_per_atom": 10.0, "centre_eV": -7.18, "lower_mark_eV": -7.2, "upper_mark_eV": -7.1}}, "states_at_the_fermi_level_per_eV_per_atom": 0.48, "mean_states_per_eV_per_atom_in_ranges_from_the_fermi_level": {"−1.5 to 0 eV": 0.51, "−0.3 to 0 eV": 0.69, "0 to 0.3 eV": 0.35, "0 to 1.5 eV": 0.37}, "shares_at_the_fermi_level_percent": {"La 5d": 49, "La 4f": 5, "Ag 4d": 2, "the rest": 44}, "states_at_the_fermi_level_per_eV_per_atom_of_its_element": {"La 5d": 0.93, "La 4f": 0.098, "Ag 4d": 0.042, "Zn 3d": 0.007}}, "structure": {"cell": {"a": 7.148}, "sites": [["La", "4a", 0, 0, 0], ["Mg", "4b", 0.5, 0.5, 0.5], ["Ag", "4c", 0.25, 0.25, 0.25], ["Zn", "4d", 0.75, 0.75, 0.75]], "relaxed_in": "r²SCAN", "starting_structure": "a calculated one from the Alexandria database"}, "ground_state": {"method": "r²SCAN", "program": "our DFT code", "energy_above_hull_meV_per_atom": 5, "magnetic_order": "none"}, "notes_on_the_results": {"notes": ["Within 1.5 eV of the Fermi level the density of states, per eV and atom and averaged over about 0.1 eV, is highest (1.15) at −0.30 eV. It stays above half of that from −0.53 to −0.12 eV. Within 1.5 eV of the Fermi level it is lowest (0.28) at −1.45 eV.", "The rest of the states lies in shells that aren't named, such as most elements' outer s, or in no orbital, as between the atoms. At the Fermi level it is so large that the named shells are a poor description. Most metals' empty p shells aren't projected on, so their neighbours' counts and shares take in part of that weight."]}, "run_times": {"this_property": ["Our DFT code, r²SCAN single point with density of states (4 atoms, 9×9×9 k-mesh, 16×16×16 k-mesh for the density of states): 22 s on 4 vCPUs (AMD EPYC)."]}}